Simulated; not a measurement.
{"formula": "Sr3La2PuN6", "space_group": "C2/m", "property": "band gap", "method": {"name": "HSE06, without phonons or spin–orbit coupling", "program": "dft", "known_error": "We have no test on such magnets, and in our tests on four magnetic dioxides of actinides HSE06 missed the measured gap by 0.3 eV on average."}, "notes": ["The least direct gap is taken within one spin.", "HSE06's band edges were sought on its k-mesh, at points where the ground state's bands lie at or near their edges, and where its own levels pointed to a narrower gap. So a place that symmetry doesn't fix is usually taken from those bands, and is only rough.", "Spin–orbit coupling, which is left out, splits a partly filled f shell, and may change this gap markedly.", "Coordinates of k are in the reciprocal axes of the conventional cell.", "The remaining notes are on the crystal's structure and ground state.", "A partly filled 5f shell has several states in r²SCAN, and a calculation can end in one that is up to 0.1 eV per atom above the lowest, with another gap and another ranking of the magnetic orders.", "r²SCAN puts the filled 5f levels of plutonium too high and the empty ones too low, so the real gap may be much wider than r²SCAN's.", "r²SCAN can choose the wrong magnetic order, or give one to a crystal that really has none."], "caution": "The crystal's structure or ground state is in some doubt; see the notes after the results.", "structure": {"cell": {"a": 6.395, "b": 11.016, "c": 6.38, "beta": 109.52}, "sites": [["Sr", "2a", 0, 0, 0], ["Sr", "4g", 0, 0.341, 0], ["La", "4h", 0, 0.1638, 0.5], ["Pu", "2d", 0, 0.5, 0.5], ["N", "4i", 0.2604, 0, 0.7183], ["N", "8j", 0.2101, 0.3583, 0.7042]], "relaxed_in": "r²SCAN", "starting_structure": "a calculated one from the Alexandria database"}, "values": {"band_gap_eV": 1.24, "gap_type": "indirect", "valence_top_at": "near k = (0.61, 0, −0.4)", "conduction_bottom_at": "zone-boundary point k = (0, 0, 0.5)", "least_direct_gap_eV": 1.56, "least_direct_gap_at": "zone-boundary point k = (0.5, 0.5, −0.5)", "band_gap_with_spin_orbit_eV": null}, "ground_state": {"method": "r²SCAN", "program": "dft", "energy_above_hull_meV_per_atom": 0, "band_gap_eV": 0.43, "band_gap_with_spin_orbit_eV": 0.34, "magnetic_order": "ferromagnetic", "kind_of_order_is_decided_in_this_method": false}, "notes_on_the_results": {"notes": ["Both edges belong to the majority spin.", "HSE06 with spin–orbit coupling isn't set up here for magnets. The change that the coupling makes in r²SCAN would leave a gap of 1.15 eV, but what it does to this partly filled shell there needn't hold in HSE06.", "The remaining notes are on the crystal's structure and ground state.", "The ground state's moments on plutonium are the spins alone, without the orbital moments that spin–orbit coupling brings. The real moments on plutonium, and their order, may be quite different, or they may vanish.", "The magnetic order is undecided, since the lowest states are too close to rank with confidence.", "The gap depends on the order: in r²SCAN and on the same k-points, another state, with opposed spins and no net moment, has a gap that is 0.25 eV wider."]}, "run_times": {"this_property": ["HSE06 single point with band energies (12 atoms, 36 k-points, bands at 5 k-points, spin-polarised): 4.1 min on 16 vCPUs (Intel Xeon).", "PBEsol+U single point, 2 runs (12 atoms, 18 k-points, spin-polarised): 17 to 31 s each on 4 vCPUs (Intel Xeon).", "PBEsol+U search for the lowest filling of the orbitals (12 atoms, 18 k-points, spin-polarised, light settings): 35 s on 4 vCPUs (Intel Xeon).", "HSE06 single point (12 atoms, 36 k-points, spin-polarised): 2.5 min on 16 vCPUs (Intel Xeon).", "Together these used 1.8 vCPU-hours."]}}